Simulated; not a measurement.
{"formula": "CaLa2Ir", "space_group": "R-3m", "property": "relaxed structure and formation energy", "method": {"name": "r²SCAN", "program": "our DFT code", "known_error": "On alloys and other crystals with few anions or none in our tests, it missed measured formation enthalpies by 0.05 eV per atom and volumes by 1.5% on average. Its competing phases and elements may have used any of our builds. Put on one zero, their energies agreed within 0.13 meV per atom in nine of ten, but about one magnetic run in fifty ended in another state."}, "notes": ["A learned potential took the relaxation's first steps, and DFT finished it. No distortion of lower symmetry was looked for, except any that an order of spins or orbitals brings, so the crystal may be unstable against one.", "The values with spin–orbit coupling rest on a further run, with no atom moved. All the others leave it out. In our tests on six compounds, our DFT code and VASP differed by 0.01 eV per atom on average in the coupling's effect on the formation energy.", "The hull is built from a list of measured and predicted phases of these elements, in the same method. Most of those were relaxed by a learned potential and then loosely by DFT, which in a few left the potential's cell as it was.", "In our tests the cohesive energies of 22 transition metals missed by 0.4 eV per atom on average, and a compound carries its elements' errors in proportion.", "The states at the Fermi level are averaged over about 0.1 eV.", "The formation energy is relative to fcc Ca, double hcp La and fcc Ir."], "caution": "Some of these results are doubtful; see the notes after them.", "values": {"formation_energy_eV_per_atom": -0.479, "energy_above_hull_meV_per_atom": 35, "cohesive_energy_eV_per_atom": 4.75, "band_gap_eV": 0.0, "states_at_fermi_level_per_eV_per_atom": 0.94, "unenhanced_sommerfeld_coefficient_mJ_per_K2_per_mol_of_atoms": 2.23, "density_g_per_cm3": 5.55, "volume_Å3_per_atom": 38.13, "magnetic_order": "none", "formation_energy_with_spin_orbit_eV_per_atom": -0.456, "band_gap_with_spin_orbit_eV": 0.0, "states_at_fermi_level_with_spin_orbit_per_eV_per_atom": 0.94, "dimensions_of_bonding": 3, "is_polar": false, "nearest_neighbours_Å": {"La–Ir": 2.86, "Ca–Ca": 4.18}, "neighbours": {"Ca": "6 Ca at 4.18 Å and 6 La at 4.25 Å [cuboctahedron]", "La": "3 Ir at 2.86 Å, 9 La (3 at 3.90 and 6 at 4.18 Å) and 3 Ca at 4.25 Å", "Ir": "6 La at 2.86 Å [octahedron, angles 86 to 94°]"}, "lowest_mixture_of_other_formulas": [{"formula": "La2Ir", "space_group": "Pnma", "share_of_atoms": 0.75, "formation_energy_eV_per_atom": -0.685, "structure_is_from": "Alexandria"}, {"formula": "Ca", "share_of_atoms": 0.25}], "energy_above_that_mixture_meV_per_atom": 35}, "structure": {"cell": {"a": 4.182, "c": 30.202}, "sites": [["Ca", "3a", 0, 0, 0], ["La", "6c", 0, 0, 0.2174], ["Ir", "3b", 0, 0, 0.5]], "relaxed_in": "r²SCAN", "before_relaxation": {"source": "a calculated one from the Alexandria database", "space_group": "R-3m", "cell": {"a": 4.199, "c": 29.538}, "sites": [["Ca", "3a", 0, 0, 0], ["La", "6c", 0, 0, 0.2185], ["Ir", "3b", 0, 0, 0.5]]}}, "notes_on_the_results": {"notes": ["Another structure of this formula, one from Alexandria in space group R3m, lies 8 meV per atom below the crystal. That structure has a formation energy of −0.487 eV per atom and 37.7 Å³ per atom, and is listed with 4 atoms in its primitive cell. On its own mesh of k-points, that structure's gap is zero in r²SCAN.", "Weak moments appear on a coarse mesh of k-points, but not on the finest."]}, "run_times": {"relaxation_and_ground_state": ["The learned potential PET-MAD, first guess at the structure, which DFT may not use (4 atoms): 11 s on 4 vCPUs (AMD EPYC).", "Our DFT code, r²SCAN single point, 10 runs: from 9 s (4 atoms, 338 k-points, light settings) to 49 s (8 atoms, 169 k-points, spin-polarised, light settings) on 4 vCPUs (AMD EPYC), summing to 3.0 min.", "Our DFT code, r²SCAN single point, 4 runs (8 atoms, 196 k-points, spin-polarised, light settings): 13 to 27 s each on 16 vCPUs (AMD EPYC), summing to 79 s.", "Our DFT code, r²SCAN relaxation, 3 runs (4 atoms, spin-polarised): from 25 s (338 k-points, 6 steps) to 36 s (1,728 k-points, 5 steps) on 16 vCPUs (AMD EPYC), summing to 97 s.", "Our DFT code, r²SCAN single point with band energies (4 atoms, 392 k-points, bands at 180 k-points): 20 s on 4 vCPUs (AMD EPYC).", "Our DFT code, r²SCAN single point with density of states (4 atoms, 968 k-points): 20 s on 4 vCPUs (AMD EPYC).", "Our DFT code, r²SCAN+SOC single point with density of states (4 atoms, 968 k-points): 19 s on 16 vCPUs (AMD EPYC).", "Together these used 67 vCPU-minutes."]}}